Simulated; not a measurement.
{"formula": "HoYAc2O6", "space_group": "P2_1/c", "property": "band gap", "method": {"name": "HSE06, without phonons or spin–orbit coupling, but for the values that name the coupling", "program": "our DFT code"}, "notes": ["HSE06's band edges were sought on its k-mesh, at points where the ground state's bands lie at or near their edges, and where its own levels pointed to a narrower gap. So a place that symmetry doesn't fix is usually taken from those bands, and is only rough.", "Real 4f levels can lie within the gap, and absorb light below it.", "Coordinates of k are in the reciprocal axes of the conventional cell.", "The remaining notes are on the crystal's structure and ground state.", "Ho is calculated as trivalent, with its 4f electrons held in the core, so their moment and levels are left out. Its PAW file is pslibrary's, regenerated with an added f projector that was set by agreement with VASP.", "The ground state's values with spin–orbit coupling are our DFT code's without it, plus the changes that VASP finds in r²SCAN, since our DFT code can't add it with our PAW files that hold 4f electrons in the core."], "structure": {"cell": {"a": 6.003, "b": 6.164, "c": 10.48, "beta": 124.92}, "sites": [["Ho", "2a", 0, 0, 0], ["Y", "2d", 0.5, 0, 0.5], ["Ac", "4e", 0.2367, 0.0468, 0.75], ["O", "4e", 0.1379, 0.2009, 0.4395], ["O", "4e", 0.2399, 0.6994, 0.4398], ["O", "4e", 0.3614, 0.0461, 0.2491]], "relaxed_in": "r²SCAN", "starting_structure": "a calculated one from the Alexandria database"}, "values": {"band_gap_eV": 5.83, "gap_type": "indirect", "valence_top_at": "near k = (0.33, 0.08, −0.33)", "conduction_bottom_at": "Γ", "least_direct_gap_eV": 5.95, "least_direct_gap_at": "Γ", "band_gap_with_spin_orbit_eV": 5.78, "least_direct_gap_with_spin_orbit_eV": 5.9}, "ground_state": {"method": "r²SCAN", "program": "our DFT code", "energy_above_hull_meV_per_atom": 0, "band_gap_eV": 5.02, "band_gap_with_spin_orbit_eV": 4.97, "magnetic_order_without_4f_moments": "none"}, "notes_on_the_results": {"notes": ["The gap with spin–orbit coupling is HSE06's, less the 0.05 eV that the coupling takes from the gap in VASP's r²SCAN on this structure. That is only an estimate. The least direct gap with it is estimated in the same way. The coupling can't be added in our DFT code, since our PAW files with 4f electrons in the core are only scalar-relativistic."], "on_the_method": {"known_error": "In our tests on crystals other than halides to which it gave 4 to 6 eV, HSE06 missed 14 measured band gaps by 0.4 eV on average, nearly always too narrow, and 28 edges of absorption by as much, either way."}}, "run_times": {"this_property": ["Our DFT code, HSE06 single point with band energies (20 atoms, 18 k-points, bands at 8 k-points): 10 min on 32 vCPUs (Intel Xeon)."]}}